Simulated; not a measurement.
{"formula": "Li2Tl2USe4", "space_group": "C2/m", "property": "relaxed structure and formation energy", "method": {"name": "r²SCAN+rVV10", "program": "dft", "known_error": "On compounds of Pa to Cm in our tests, with or without rVV10, it missed over 50 measured formation enthalpies by 0.07 to 0.08 eV per atom and 147 volumes by 2.2% on average. Its competing phases and elements may have used any of our builds. Put on one zero, their energies agreed within 0.13 meV per atom in nine of ten, but about one magnetic run in fifty ended in another state."}, "notes": ["A learned potential took the relaxation's first steps, and DFT finished it. No distortion of lower symmetry was looked for, except any that an order of spins or orbitals brings, so the crystal may be unstable against one.", "The values with spin–orbit coupling rest on a further run, with no atom moved and the spins started along c. All the others leave it out. With Pa to Cm we haven't tested the coupling's effect on the formation energy against measurement, and it can differ much between functionals and between programs.", "The hull is built from a list of measured and predicted phases of these elements, in the same method. Most of those were relaxed by a learned potential and then loosely by DFT, which in a few left the potential's cell as it was.", "In our tests the cohesive energies of Th to Cm missed by up to 1 eV per atom.", "Without spin–orbit coupling, which lowers free atoms of Tl, Pb, Bi and Po, the cohesive energy is too high.", "A label such as Se1 counts that element's sites, in the structure's order.", "The formation energy is relative to bcc Li, hcp Tl, α-U and trigonal Se.", "Our list of phases has no other structure of this formula, so none was compared.", "A partly filled 5f shell has several states in r²SCAN, and a calculation can end in one that is up to 0.1 eV per atom above the lowest, with another gap and another ranking of the magnetic orders.", "The moments on uranium are the spins alone, without the orbital moment, which opposes the spin and is usually as large or larger. The real moments on uranium, and their order, may be quite different, or they may vanish.", "Uranium has no stable isotope, so this crystal is radioactive.", "r²SCAN+rVV10 can choose the wrong magnetic order, or give one to a crystal that really has none."], "caution": "Some of these results are doubtful; see the notes after them.", "values": {"formation_energy_eV_per_atom": -1.167, "energy_above_hull_meV_per_atom": 0, "cohesive_energy_eV_per_atom": 3.92, "band_gap_eV": 0.57, "gap_is_direct": false, "least_direct_gap_eV": 0.76, "density_g_per_cm3": 7.0, "volume_Å3_per_atom": 25.74, "magnetic_order": "ferromagnetic", "kind_of_order_is_decided_in_this_method": false, "net_moment_μB_per_formula_unit": 2.0, "formation_energy_with_spin_orbit_eV_per_atom": -1.135, "band_gap_with_spin_orbit_eV": 0.49, "dimensions_of_bonding": 3, "is_polar": false, "nearest_neighbours_Å": {"Li–Se": 2.56, "U–Se": 2.82, "Tl–Se": 3.08}, "neighbours": {"Li": "4 Se (3 at 2.56 and 1 at 2.59 Å) [LiSe₄ tetrahedron, angles 103 to 117°]", "Tl": "5 Se (1 at 3.08, 2 at 3.31 and 2 at 3.34 Å) and 1 Tl at 3.40 Å [2 more Se at 3.91 Å]", "U": "6 Se (2 at 2.82 and 4 at 2.87 Å) [USe₆ octahedron, angles 83 to 97°]", "Se1": "3 Li (2 at 2.56 and 1 at 2.59 Å), 1 U at 2.82 Å and 2 Tl at 3.31 Å", "Se2": "1 Li at 2.56 Å, 2 U at 2.87 Å and 3 Tl (1 at 3.08 and 2 at 3.34 Å)"}, "shortest_distances_of_other_pairs_Å": {"Li–Li": 2.95, "Li–U": 3.6, "Li–Tl": 3.9}, "lowest_mixture_of_other_formulas": [{"formula": "Tl4USe4", "space_group": "C2/m", "share_of_atoms": 0.5, "formation_energy_eV_per_atom": -0.854, "structure_is_from": "Alexandria"}, {"formula": "Li2USe3", "space_group": "C2/m", "share_of_atoms": 0.333, "formation_energy_eV_per_atom": -1.497, "structure_is_by_analogy": true}, {"formula": "Li2Se", "space_group": "Fm-3m", "share_of_atoms": 0.167, "formation_energy_eV_per_atom": -1.42, "structure_is_from": "the Materials Project"}], "energy_above_that_mixture_meV_per_atom": -4}, "structure": {"cell": {"a": 14.113, "b": 4.283, "c": 9.568, "beta": 126.77}, "sites": [["Li", "4i", 0.3064, 0, 0.6319], ["Tl", "4i", 0.3856, 0, 0.2835], ["U", "2a", 0, 0, 0], ["Se", "4i", 0.0892, 0, 0.3537], ["Se", "4i", 0.3408, 0, 0.9268]], "relaxed_in": "r²SCAN+rVV10", "before_relaxation": {"source": "a calculated one, made by putting other elements into a structure from the Materials Project or the Crystallography Open Database and relaxing it with the learned potential PET-OMat", "space_group": "C2/m", "cell": {"a": 14.501, "b": 4.3, "c": 10.056, "beta": 128.28}, "sites": [["Li", "4i", 0.3013, 0, 0.6351], ["Tl", "4i", 0.3959, 0, 0.273], ["U", "2a", 0, 0, 0], ["Se", "4i", 0.0912, 0, 0.3428], ["Se", "4i", 0.3425, 0, 0.9242]]}}, "notes_on_the_results": {"notes": ["Another state ties with parallel spins, which are shown by convention.", "Through its 4 Se, Li shares edges with 2 Li, 1 Tl and 2 U, and corners with 2 Li (Li–Se–Li 114°), 7 Tl and 1 U. Through its 5 Se, Tl shares edges with 1 Li, 4 Tl and 3 U, and corners with 7 Li and 2 U. Through its 6 Se, U shares edges with 4 Li, 6 Tl and 2 U, and corners with 2 Li and 4 Tl.", "The magnetic order is undecided, since the lowest states are too close to rank with confidence.", "The gap depends on the order: in r²SCAN+rVV10 and on the same k-points, another state, with opposed spins and no net moment, has a gap that is 0.07 eV wider.", "The band gap is indirect, from the zone-boundary point k = (0, 0, 0.5) to the zone-boundary point k = (0.5, 0.5, 0). Both edges of the gap belong to the majority spin. The least direct gap within one spin lies at the zone-boundary point k = (1, 0, 0). r²SCAN puts the filled 5f levels of uranium too high and the empty ones too low, so the real gap may be much wider than r²SCAN's. Here k is in the reciprocal axes of the conventional cell.", "Spin–orbit coupling changes the gap by at most a third, and on average narrows the direct gaps by under a third of the least one, so the bands are taken not to be inverted by it."]}, "run_times": {"relaxation_and_ground_state": ["The learned potential PET-OMat, first guess at the structure, which DFT may not use (9 atoms): 7 s on 4 vCPUs (Intel Xeon).", "r²SCAN+rVV10 single point, 4 runs (9 atoms): from 14 s (81 k-points, light settings) to 34 s (80 k-points, spin-polarised, light settings) on 4 vCPUs (Intel Xeon), summing to 1.8 min.", "r²SCAN+rVV10 single point, 10 runs (spin-polarised): from 9 s (9 atoms, 96 k-points, light settings) to 53 s (36 atoms, 32 k-points, light settings) on 16 vCPUs (Intel Xeon), summing to 3.6 min.", "r²SCAN+rVV10 relaxation, 4 runs (spin-polarised): from 2.0 min (9 atoms, 200 k-points, 2 steps) to 2.5 min (9 atoms, 81 k-points, 14 steps) on 16 vCPUs, summing to 8.8 min.", "r²SCAN+rVV10 single point with band energies, 3 runs (9 atoms, spin-polarised): from 16 s (192 k-points, bands at 42 k-points) to 32 s (192 k-points, bands at 169 k-points) on 16 vCPUs (Intel Xeon), summing to 66 s.", "r²SCAN+rVV10+SOC single point with band energies, 2 runs (9 atoms, 60 k-points): 32 s (with a search for the band edges over many further k-points) and 34 s (bands at 15 k-points) on 16 vCPUs (Intel Xeon).", "Together these used 4.0 vCPU-hours."]}}